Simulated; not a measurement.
{"material": "amorphous Ta₃₉Zr₃₂Hf₂₉ oxide", "family": "optical oxide films and glasses", "design": {"base": "Ta", "second": "Zr", "second_percent": 32, "third": "Hf", "third_percent": 29, "fourth": null, "fourth_percent": 0}, "nominal_atomic_percent": {"Hf": 9.08, "O": 68.7, "Ta": 12.21, "Zr": 10.02}, "method": "One cell of this glass, which learned potentials quenched from the melt and DFT then relaxed. One cell's values scatter about the glass's. Springs kept the hot anions from pairing. So fast a quench leaves more disorder than a real glass has, and the composition may really crystallise or unmix. VASP then calculated the cells in r²SCAN+rVV10 at one k-point, without spin. A cell counts as relaxed if no force is over 0.15 eV/Å. A learned potential proposes how the ions follow a strain or a field, and directions in which it slides are pinned. That can leave one cell's modulus a fifth too high. The moduli are Voigt's averages, an upper bound. Neighbours are counted within 1.32 times the cation's usual distance to its three nearest anions, and their means are over the cations. The mean bond length averages each kind of bond's median. The formation energy is from the elements' crystals and molecules, whose runs had their own cutoff and k-meshes, with no correction. The electrons' responses are plain r²SCAN's. The spectrum is of independent electrons on a finer mesh, with the empty bands raised by HSE06's shift. Tauc's line is fitted where α is 30,000 to 200,000 per cm, and no gap is given where it ends well below the cells' lowest transitions. The index is at 633 nm, from ε∞ in a finite field, with that spectrum's dispersion.", "check_against_measurements": {"summary": "Against measurements on dense films and bulk glasses of oxides and oxynitrides, this method's mean error, and its root-mean-square error in a change, were: density 1% low and 5% (45 cases); Young's modulus 18% low and 21% (29 cases); index 1% high and 3% (34 cases); dielectric constant κ 3% low and 37% (76 cases); Tauc gap 13% low and 23% (31 cases, and 1 with no value). Over amorphous materials of all sorts, they were 1% high and 2% for 50 bond lengths, and 1% high and 13% for 53 coordination numbers. No formation energy or thermal conductivity was compared.", "properties": {"density": {"bar": "met", "least_change_taken_as_resolved": "12%"}, "Young's modulus": {"bar": "missed, with an error in a change of 21% (23% among films), against a bar of 11% and 64% for predicting no change", "least_change_taken_as_resolved": "26%"}, "refractive index": {"bar": "missed, with an error in a change of 4.1% among films, against a bar of 3.5% and 19% for predicting no change", "least_change_taken_as_resolved": "7%"}, "dielectric constant κ": {"bar": "missed, with an error in a change of 37% (45% among films), against a bar of 15% and 90% for predicting no change", "least_change_taken_as_resolved": "57%"}, "Tauc gap": {"bar": "missed, with an error in a change of 23%, against a bar of 9% and 39% for predicting no change", "least_change_taken_as_resolved": "26%"}, "mean bond length": {"bar": "missed, with an error in a change of 2.7% among films, against a bar of 2% and 22% for predicting no change", "least_change_taken_as_resolved": "4%"}, "mean coordination number": {"bar": "missed, with an error in a change of 13% (15% among films), against a bar of 10% and 69% for predicting no change", "least_change_taken_as_resolved": "17%"}}}, "known_limit": "In the comparison with measurements, five of nine films with much La or Zr had a calculated κ of 1.6 to 1.8 times the measured one, though two of LaLuO₃ had a third too little. So a rise in κ that comes from adding either may not be real.", "atoms_in_the_cell": {"Hf": 9, "O": 68, "Ta": 12, "Zr": 10}, "density_g_per_cm3": 7.695, "youngs_modulus_gpa": 129.499, "mean_coordination": 6.258, "mean_bond_length_angstrom": 2.075, "formation_energy_ev_per_atom": -3.414, "static_dielectric_constant": 20.746, "refractive_index": 2.144, "tauc_gap_ev": 4.788, "bulk_modulus_gpa": 114.277, "shear_modulus_gpa": 49.385, "electronic_dielectric_constant": 4.433, "hse06_gap_between_levels_at_gamma_ev": 4.77, "failures": [], "structure_from_the_learned_potential": {"cubic_cell_side_angstrom": 10.856, "positions_angstrom": {"Hf": [[3.426, 0.999, 4.802], [1.714, 8.218, 10.24], [7.942, 10.126, 8.846], [4.723, 5.824, 9.604], [5.045, 9.433, 10.828], [7.623, 4.398, 0.812], [0.781, 6.717, 6.787], [10.33, 7.136, 2.368], [8.617, 8.293, 5.283]], "O": [[5.445, 7.667, 9.702], [5.677, 10.07, 8.556], [2.86, 1.526, 0.416], [10.837, 2.772, 9.497], [10.118, 0.722, 3.205], [8.749, 3.957, 7.739], [4.028, 1.664, 8.674], [5.491, 0.616, 10.685], [8.56, 2.727, 1.561], [9.394, 8.922, 3.378], [0.468, 6.762, 0.346], [1.554, 3.873, 0.979], [1.895, 0.032, 2.782], [8.483, 5.755, 10.303], [5.123, 7.298, 6.116], [7.146, 9.43, 10.601], [1.283, 8.093, 8.216], [6.627, 5.508, 8.343], [3.164, 8.428, 0.807], [8.842, 3.977, 4.656], [7.053, 3.109, 10.066], [3.065, 2.623, 6.154], [0.636, 9.753, 10.608], [3.41, 7.676, 3.423], [6.886, 9.811, 4.442], [2.753, 6.176, 9.978], [7.752, 10.843, 2.047], [8.885, 5.455, 2.174], [1.995, 3.942, 8.417], [7.702, 6.315, 6.208], [8.565, 7.851, 1.233], [9.774, 7.499, 6.837], [8.028, 1.408, 5.174], [5.422, 1.961, 4.434], [4.368, 3.8, 9.749], [4.765, 10.041, 1.95], [3.06, 9.548, 6.848], [3.328, 2.198, 3.192], [7.436, 1.169, 7.868], [3.76, 9.925, 4.358], [9.993, 10.353, 8.297], [7.674, 9.641, 6.795], [9.569, 6.623, 4.303], [5.71, 3.352, 7.184], [4.19, 5.291, 7.608], [1.191, 8.398, 5.5], [0.459, 4.783, 6.018], [4.926, 0.447, 6.333], [8.911, 0.567, 10.336], [6.113, 5.646, 0.234], [7.229, 7.349, 3.871], [3.705, 4.633, 3.773], [0.135, 1.239, 0.889], [2.48, 6.241, 5.732], [10.735, 5.6, 8.495], [6.123, 4.725, 4.892], [6.704, 4.497, 2.66], [10.017, 9.903, 5.525], [0.911, 5.908, 3.021], [0.933, 8.649, 2.695], [8.166, 7.961, 8.976], [1.674, 0.408, 8.245], [6.0, 7.954, 1.287], [3.354, 9.601, 9.575], [1.389, 0.211, 5.228], [5.179, 2.979, 1.498], [10.521, 2.014, 6.485], [0.738, 3.018, 3.709]], "Ta": [[6.801, 0.206, 5.808], [9.09, 1.013, 1.324], [7.287, 7.378, 10.701], [3.119, 9.295, 2.521], [3.967, 10.623, 8.098], [3.657, 3.36, 7.754], [7.221, 2.985, 8.242], [5.097, 3.471, 3.398], [5.858, 5.665, 6.507], [4.51, 2.137, 10.809], [0.265, 10.035, 3.887], [7.969, 5.472, 3.926]], "Zr": [[1.733, 4.814, 4.307], [9.837, 2.28, 4.694], [7.213, 8.965, 2.506], [0.209, 0.641, 9.69], [0.015, 3.534, 7.667], [1.605, 2.112, 2.014], [3.37, 8.069, 5.367], [8.72, 6.189, 8.144], [1.134, 5.005, 10.339], [0.762, 9.933, 6.977]]}}, "structure_relaxed_by_dft": {"cubic_cell_side_angstrom": 10.763, "positions_angstrom": {"Hf": [[3.302, 0.956, 4.752], [1.651, 8.103, 10.101], [7.796, 10.08, 8.759], [4.608, 5.792, 9.537], [4.977, 9.313, 10.65], [7.562, 4.35, 0.839], [0.664, 6.695, 6.613], [10.25, 7.057, 2.33], [8.456, 8.324, 5.228]], "O": [[5.413, 7.582, 9.512], [5.555, 9.984, 8.509], [2.915, 1.474, 0.458], [10.733, 2.987, 9.561], [10.09, 0.698, 3.164], [8.687, 3.929, 7.656], [3.985, 1.662, 8.625], [5.498, 0.588, 10.586], [8.484, 2.704, 1.607], [9.403, 8.835, 3.344], [0.394, 6.685, 0.346], [1.652, 3.851, 1.048], [1.965, 0.024, 2.84], [8.441, 5.683, 10.203], [5.115, 7.223, 6.028], [7.072, 9.343, 10.537], [1.209, 8.039, 8.066], [6.585, 5.349, 8.27], [3.143, 8.353, 0.748], [8.915, 3.883, 4.581], [6.966, 3.044, 10.015], [2.985, 2.65, 6.059], [0.589, 9.679, 10.484], [3.417, 7.548, 3.382], [6.812, 9.761, 4.393], [2.657, 6.133, 9.884], [7.678, 10.726, 2.054], [8.872, 5.392, 2.176], [1.974, 3.921, 8.397], [7.637, 6.254, 6.144], [8.438, 7.771, 1.249], [9.62, 7.56, 6.782], [8.023, 1.424, 5.123], [5.502, 1.814, 4.434], [4.347, 3.776, 9.666], [4.835, 9.881, 1.94], [2.934, 9.478, 6.739], [3.406, 2.178, 3.175], [7.279, 1.211, 7.759], [3.781, 9.81, 4.315], [9.846, 10.28, 8.232], [7.51, 9.621, 6.719], [9.541, 6.588, 4.347], [5.598, 3.34, 7.083], [4.117, 5.28, 7.539], [1.104, 8.429, 5.284], [0.489, 4.703, 5.954], [4.767, 0.462, 6.307], [8.806, 0.613, 10.251], [6.065, 5.566, 0.203], [7.19, 7.295, 3.8], [3.805, 4.588, 3.831], [0.156, 1.249, 0.867], [2.422, 6.247, 5.67], [10.642, 5.627, 8.333], [6.205, 4.564, 4.901], [6.67, 4.514, 2.668], [9.863, 9.927, 5.469], [0.923, 5.838, 3.017], [0.997, 8.568, 2.556], [8.049, 7.911, 8.878], [1.645, 0.455, 8.19], [5.855, 7.802, 1.198], [3.249, 9.439, 9.43], [1.322, 0.326, 5.205], [5.265, 2.937, 1.51], [10.42, 1.914, 6.605], [0.838, 2.941, 3.725]], "Ta": [[6.666, 0.339, 5.694], [9.015, 0.993, 1.367], [7.229, 7.284, 10.602], [3.137, 9.158, 2.481], [3.836, 10.553, 8.007], [3.606, 3.333, 7.681], [7.123, 3.037, 8.186], [5.155, 3.385, 3.419], [5.811, 5.56, 6.454], [4.552, 2.121, 10.724], [0.31, 9.852, 3.863], [7.997, 5.395, 3.964]], "Zr": [[1.801, 4.741, 4.269], [9.884, 2.139, 4.728], [6.975, 8.888, 2.455], [0.16, 0.653, 9.629], [0.028, 3.539, 7.613], [1.637, 2.064, 2.001], [3.391, 8.003, 5.33], [8.645, 6.167, 8.066], [1.05, 4.868, 10.289], [0.661, 9.898, 6.911]]}}, "run_times": ["melt and quench on the learned potential PET-MAD-S 1.6 (with VASP's single points, to correct its pressure), 6 runs (99 atoms): 5,233 to 12,994 s each on 4 vCPUs (AMD EPYC, Intel Xeon).", "r²SCAN+rVV10 relaxation in VASP, 6 runs (99 atoms): 619 to 1,696 s each on 16 vCPUs (AMD EPYC, Intel Xeon).", "r²SCAN response to a field in VASP, 4 runs (99 atoms): 1,136 to 3,848 s each on 16 vCPUs (AMD EPYC, Intel Xeon).", "r²SCAN+rVV10 force constants in VASP, 4 runs (99 atoms): 466 to 996 s each on 16 vCPUs (AMD EPYC, Intel Xeon).", "r²SCAN+rVV10 elastic constants in VASP, 6 runs (99 atoms): 820 to 2,060 s each on 16 vCPUs (AMD EPYC, Intel Xeon).", "HSE06 levels in VASP, 4 runs (99 atoms): 171 to 573 s each on 16 vCPUs (AMD EPYC, Intel Xeon).", "r²SCAN optical spectrum in VASP, 4 runs (99 atoms): 877 to 1,386 s each on 16 vCPUs (AMD EPYC)."]}